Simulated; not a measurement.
{"formula": "Na3(NO3)(SO4)·H2O", "space_group": "P2_1/m", "property": "electric field gradients and quadrupole couplings", "method": {"name": "r²SCAN+rVV10", "program": "dft", "known_error": "In our tests on 74 crystals, 83 quadrupole couplings of various elements lay typically 10% from the measured ones, and within 25% four times in five, though small ones can be far off."}, "notes": ["The gradients are for atoms at rest. Vzz is the tensor's principal value of largest size. A coupling is the size of eQVzz/h, for the isotope's tabulated quadrupole moment Q (Stone, IAEA, INDC(NDS)-0833, 2021). A site's number counts its element's sites in the structure's order.", "Our tests had no ²H, and no ¹⁴N in a molecule. Where water or a CH₃, NH₃ or NH₄ group turns, a measured coupling is an average, and can be far smaller.", "The remaining notes are on the crystal's structure and ground state.", "The gap in r²SCAN+rVV10 is typically 20 to 30% too narrow, by our tests."], "caution": "Some of these results are doubtful; see the notes after them.", "values": {"sites": {"Na1": {"Vzz_1e21_V_per_m2": 0.98, "asymmetry": 0.92, "Vzz_axis": "at 88° to its shortest bond (to O)", "isotope": "23Na", "quadrupole_coupling_size_MHz": 2.46, "highest_NQR_line_MHz": 1.39}, "Na2": {"Vzz_1e21_V_per_m2": -0.58, "asymmetry": 0.83, "Vzz_axis": "towards a neighbouring O", "isotope": "23Na", "quadrupole_coupling_size_MHz": 1.46, "highest_NQR_line_MHz": 0.808}, "N": {"Vzz_1e21_V_per_m2": 0.177, "asymmetry": 0.72, "isotope": "14N", "quadrupole_coupling_size_MHz": 0.088, "highest_NQR_line_MHz": 0.081}, "H1": {"Vzz_1e21_V_per_m2": 3.77, "asymmetry": 0.1, "isotope": "2H", "quadrupole_coupling_size_MHz": 0.26, "highest_NQR_line_MHz": 0.202}, "H2": {"Vzz_1e21_V_per_m2": 3.68, "asymmetry": 0.11, "isotope": "2H", "quadrupole_coupling_size_MHz": 0.255, "highest_NQR_line_MHz": 0.198}, "S": {"Vzz_1e21_V_per_m2": -0.69, "asymmetry": 0.99, "isotope": "33S", "quadrupole_coupling_size_MHz": 1.16, "highest_NQR_line_MHz": 0.666}, "O1": {"Vzz_1e21_V_per_m2": 21.0, "asymmetry": 0.8, "isotope": "17O", "quadrupole_coupling_size_MHz": 13.0, "highest_NQR_line_MHz": 3.55}, "O2": {"Vzz_1e21_V_per_m2": 13.5, "asymmetry": 0.02, "isotope": "17O", "quadrupole_coupling_size_MHz": 8.37, "highest_NQR_line_MHz": 2.51}, "O3": {"Vzz_1e21_V_per_m2": 21.9, "asymmetry": 0.83, "isotope": "17O", "quadrupole_coupling_size_MHz": 13.6, "highest_NQR_line_MHz": 3.69}, "O4": {"Vzz_1e21_V_per_m2": -13.0, "asymmetry": 0.9, "isotope": "17O", "quadrupole_coupling_size_MHz": 8.04, "highest_NQR_line_MHz": 2.16}, "O5": {"Vzz_1e21_V_per_m2": 13.7, "asymmetry": 0.05, "isotope": "17O", "quadrupole_coupling_size_MHz": 8.45, "highest_NQR_line_MHz": 2.54}, "O6": {"Vzz_1e21_V_per_m2": 21.9, "asymmetry": 0.84, "isotope": "17O", "quadrupole_coupling_size_MHz": 13.6, "highest_NQR_line_MHz": 3.68}, "O7": {"Vzz_1e21_V_per_m2": 13.3, "asymmetry": 0.04, "isotope": "17O", "quadrupole_coupling_size_MHz": 8.26, "highest_NQR_line_MHz": 2.48}}}, "structure": {"cell": {"a": 5.096, "b": 6.848, "c": 10.501, "beta": 102.79}, "sites": [["Na", "2e", 0.229, 0.25, 0.4013], ["Na", "4f", 0.3672, 0.0031, 0.7257], ["N", "2e", 0.0692, 0.25, 0.1194], ["H", "2e", 0.3202, 0.25, 0.9416], ["H", "2e", 0.6277, 0.25, 0.9407], ["S", "2e", 0.829, 0.25, 0.58], ["O", "2e", -0.0043, 0.25, 0.9978], ["O", "2e", 0.1277, 0.25, 0.6019], ["O", "2e", 0.3152, 0.25, 0.172], ["O", "2e", 0.4475, 0.25, 0.8848], ["O", "2e", 0.717, 0.25, 0.436], ["O", "2e", 0.8987, 0.25, 0.189], ["O", "4f", 0.2592, 0.5736, 0.3608]], "relaxed_in": "r²SCAN+rVV10", "starting_structure": "a calculated one from the Materials Project"}, "ground_state": {"method": "r²SCAN+rVV10", "program": "dft", "energy_above_hull_meV_per_atom": 4, "magnetic_order": "none"}, "notes_on_the_results": {"notes": ["Where the asymmetry is near 1, Vzz's sign and axis say little."]}, "run_times": {"this_property": ["r²SCAN+rVV10 single point with electric field gradients (30 atoms, 108 k-points): 10 s on 16 vCPUs (AMD EPYC)."]}}